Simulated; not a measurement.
{"fragment": "CHCCHCCCHCO", "formula": "C7H3O", "face": "Ru(10-11)", "about": "Part of a network of reactions for the thermal atomic layer deposition of Ru on itself. The slab was cut from the crystal at rev-vdW-DF2's lattice (a = 2.711, c = 4.276 Å), and is 6.5 Å thick, with its lowest 50% of atoms held. In rev-vdW-DF2 its surface energy is 10% above that of the lowest face that was tried, (0001). In rev-vdW-DF2's tests of this slab with Cl, CO and an adatom, a finer k-mesh than the energies' moved an energy of adsorption by up to 0.02 eV (1.0%), a wider cell (where the site was the same) by 0.008 eV (0.4%), and more held layers by 0.09 eV (4.8%), where the percentages are of those energies' mean size.", "method": "Plane-wave PAW DFT. rev-vdW-DF2 made the structures and vibrations, from starts that learned potentials proposed, and r²SCAN+rVV10, optB88-vdW and RPBE are single points on those structures. optB88-vdW is close kin to rev-vdW-DF2, so their agreement shows little, and RPBE has no dispersion, so it binds large fragments too weakly. A star marks what is adsorbed. Each fragment is alone in its cell on a clean face, where a film that grows is crowded and rough. Energies are electronic, with no zero-point energy unless they say so. The slab is Ru56, with its lowest 28 atoms held, in a cell of 0.93 nm² by 22.5 Å, with a dipole correction. Its k-mesh is 2×2 shifted for structures and 3×3 for energies, which are extrapolated from a Gaussian smearing of 0.2 eV. Each energy had a search for lower electronic states. rev-vdW-DF2's also tested for a magnet, and the other methods have spin only where it found one. Free molecules and solids were relaxed in rev-vdW-DF2 too, in cells and meshes of their own, and each method has one cutoff for them and the slab. Atoms count as bonded within 1.22 times the sum of their covalent radii plus 0.1 Å, and hollows of different stacking aren't told apart. Wavenumbers are with the slab held still, so by the reduced mass the stretch of a bond to one of its atoms is too low, by up to about half where that atom is much the lighter.", "search": "The learned potential PET-MAD relaxed 112 starts, which were made by docking it at random sites. It then tried 96 changes to the lowest. Another learned potential relaxed 144 more starts. DFT relaxed 5 of the proposed structures.", "known_errors": ["Against 9 binding energies of H, O and small molecules on Ru, Rh and Ir, derived from measurements, the mean absolute error was 0.33 eV (29% of the mean size) in rev-vdW-DF2, 0.49 (43%) in r²SCAN+rVV10, 0.33 (29%) in optB88-vdW and 0.29 (25%) in RPBE. In rev-vdW-DF2, all of them were too strong. RPBE's error is mostly that of NH₃ and two alkanes, which it binds too weakly or not at all. In rev-vdW-DF2, 7 differences between them of over 0.2 eV (0.61 on average) were 25% off, and 100% had the right sign. So rev-vdW-DF2 missed our pass mark (0.2 eV and 25%, with differences under 50% off and 85% right in sign). Trends between faces are barely tested. No measured case had a halogen, a precursor or a large ligand, or was on Mo or a compound.", "A random 75 early fragments were searched again, about three times as hard and from another seed. In rev-vdW-DF2 that found a state over 0.1 eV lower (3% of a mean formation energy) in 6 of them, by at most 0.8 eV. The larger ones among them had had about 50 to 65 starts on PET-MAD, where later ones have 112."], "first_starts_that_became_something_else_on_PET-MAD": {"cyclo[C(CH)C(O)CHCCCH]*": 3, "cyclo[C(O)CH(CCH)CCCH]*": 2, "cyclo[C(CHCCH)C(O)CHC]*": 2, "cyclo[C(O)CHCCCHCCH]*": 2, "others": 2}, "formation_energy_eV": {"reaction": "7 CH4(g) + H2O(g) → CHCCHCCCHCO* + 13.5 H2(g)", "rev-vdW-DF2": 6.12, "r²SCAN+rVV10": 6.87, "optB88-vdW": 6.39, "RPBE": 8.94, "range": "2.82 eV, 40% of their mean size (0.75 eV without RPBE)", "signs": "agree"}, "in_rev-vdW-DF2": {"bonded": "C to 2 Ru (×3); C to 1 Ru (×2); C to 3 Ru (×2); O to 1 Ru", "bonds_to_the_slab_Å": {"C1–Ru(s)": [2.07, 2.23], "C3–Ru(s)": [2.04, 2.21], "C4–Ru(s)": [2.27], "C6–Ru(s)": [2.03, 2.42, 2.49], "C7–Ru(s)": [2.03, 2.4], "C8–Ru(s)": [2.28], "C10–Ru(s)": [2.07, 2.27, 2.47], "O11–Ru(s)": [2.09]}, "own_bonds_Å": {"C1–C3": 1.39, "C3–C4": 1.43, "C4–C6": 1.43, "C6–C7": 1.4, "C7–C8": 1.42, "C8–C10": 1.45, "C10–O11": 1.31}, "bader_charge_e": -1.53, "bader_charges_e": {"C1": -0.31, "C3": -0.3, "C4": -0.01, "C6": -0.25, "C7": -0.25, "C8": -0.06, "C10": 0.44, "O11": -1.02}, "work_function_eV": {"clean": 5.2, "with_it": 4.62}, "d_band_centre_of_the_bonded_atoms_when_clean_eV": -1.38, "largest_move_of_a_slab_atom_Å": 0.11, "wavenumbers_cm-1": "137 182 227 254 265 325 341 345 367 399 411 446 471 506 548 582 649 683 812 816 886 929 985 1068 1120 1193 1253 1313 1468 1498 3013 3014 3030", "poses_and_their_eV_above_it_on_the_structures_mesh": [["C to 2 Ru (×3); C to 1 Ru (×2); C to 3 Ru (×2); O to 1 Ru", 0.0], ["C to 2 Ru (×5); C to 1 Ru (×2); O to 2 Ru", 0.25], ["C to 2 Ru (×4); C to 1 Ru (×2); C to 3 Ru; O to 1 Ru", 0.34], ["C to 2 Ru (×4); C to 1 Ru (×2); C to 3 Ru; O to 1 Ru", 0.47]], "structure_Å": "C1 0.00 0.00 1.54; H2 0.17 0.62 2.42; C3 -0.10 -1.38 1.51; C4 -0.61 -2.61 2.03; H5 -1.42 -2.63 2.78; C6 -0.02 -3.81 1.52; C7 -0.13 -5.20 1.52; C8 0.36 -6.38 2.14; H9 0.99 -6.36 3.04; C10 0.03 -7.66 1.53; O11 0.50 -8.79 1.98; Ru(s) -1.01 0.31 -0.24; Ru(s) 1.28 -1.05 0.05; Ru(s) -1.04 -2.44 -0.19; Ru(s) -1.03 -5.16 -0.30; Ru(s) 1.31 -3.76 -0.02; Ru(s) 1.28 -6.47 0.06; Ru(s) -0.99 -7.84 -0.27; Ru(s) 1.23 -9.25 0.08"}, "run_times": ["a search for a fragment's poses with the learned potential PET-MAD (67 atoms): 468 s on 16 vCPUs (AMD EPYC).", "relaxations with a learned potential, and not DFT (67 atoms): 23 s on one shared H100.", "rev-vdW-DF2 relaxation of a slab, 6 runs (56 to 67 atoms): 27 to 207 s each on 16 vCPUs (AMD EPYC, Intel Xeon).", "rev-vdW-DF2 single point on a slab, with a search for lower electronic states, 3 runs (56 to 67 atoms): 19 to 252 s each on 16 vCPUs (AMD EPYC).", "r²SCAN+rVV10 single point on a slab, with a search for lower electronic states, 2 runs (56 to 67 atoms): 128 to 134 s each on 16 vCPUs (AMD EPYC).", "optB88-vdW single point on a slab, with a search for lower electronic states, 2 runs (56 to 67 atoms): 45 to 77 s each on 16 vCPUs (AMD EPYC).", "RPBE single point on a slab, with a search for lower electronic states, 2 runs (56 to 67 atoms): 30 to 65 s each on 16 vCPUs (AMD EPYC, Intel Xeon).", "rev-vdW-DF2 force constants of an adsorbate by finite differences in the DFT code, 2 runs (67 atoms): 464 to 479 s each on 16 vCPUs (AMD EPYC, Intel Xeon)."]}